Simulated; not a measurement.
{"subject": "A step of wet etching: the Si–O bond of Si(OH)₃–OSiH₃, attacked in water by water, helped by acetic acid, with 3 further water molecules", "context": "The cluster is a free molecule that stands for one site of SiO₂, with no lattice to hold it. The etchant is met in etchants and developers with acetic acid. Clusters and etchants are crossed systematically, so this needn't be a workable etch, and one step's rate isn't a film's etch rate.", "cluster_smiles": "O[Si:1](O)(O)[O:2][SiH3]", "etchant_smiles": "[OH2:3].CC(O)=O", "numbered_atoms": "1 is the centre, 2 leaves it, and 3 or an atom like it attacks. Protons on N, O, S and halogens are free to move, so the names are of the starting forms.", "total_charge": 0, "method": {"search": "A learned potential (OrbMol-v2), with a correction for the solvent that we fitted to DFT, searched at random for the complexes, intermediates and saddles, with protons passing directly or by way of the other molecules. It kept only paths on which the named etchant breaks the named bond, though a water may bind the centre too, and which leave the cluster's other bonds whole. So an attack by another of the molecules, on another bond or on a capping group may be faster. Most of that search ran on a quicker network that we taught to copy the potential, which then refined the lowest. All structures are closed shells, so no path by way of radicals, or of the solid's own electrons and holes, was searched.", "structures_and_vibrations": "B3LYP-D4 in PySCF, in a C-PCM continuum of water with SMD's radii (but at least 2 Å for metals), then converged the lowest candidates, followed each saddle downhill to both its ends by relaxations in short steps, and gave the vibrations, by differences of its forces. Its basis is def2-SVP on H to F, and def2-TZVP on heavier atoms without the main groups' f functions, with diffuse functions on N, chalcogens and halogens. Every structure, vibration and energy here is from DFT or beyond. ", "energies": "Final energies are single points by PySCF, in the def2-TZVPD basis with density fitting, in SMD's continuum of water at 25 °C, with SMD18's radii for Br and I and at least 2 Å for each metal. Elements past Kr have def2's scalar-relativistic core potentials, and there is no other relativity, no spin–orbit coupling and no counterpoise correction. The second continuum is C-PCM, with 1.2 times the van der Waals radii (1.32 Å for H, and at least 2.4 Å for metals) and no surface tensions. The values in a vacuum are on the same structures. There most ions with two or more negative charges don't bind their last electrons, which only the basis holds in. CCSD(T) is a composite estimate of its basis limit in a vacuum, with ωB97M-V's solvation energy added: Hartree–Fock in quadruple zeta, MP2's correlation extrapolated from triple and quadruple zeta (both by PySCF), and Psi4's DLPNO-CCSD(T) less its local MP2 in triple zeta, with its normal cut-offs, but for a tight one on pairs and looser ones on triples. The bases are jun-cc-pV(n+d)Z for H, B to F and Al to Cl, cc-pwCVnZ for the d block, and aug-cc-pwCVnZ less its highest diffuse shell for the heavier p block, with core potentials from Cu on. The d block's outer cores and the heavier p block's d shells are correlated, and other cores are frozen. On 14 small reactions of ours, the local approximation was 0.014 eV (0.6% of their mean size) from canonical CCSD(T) on average, and at most 0.04 eV (3%), and bound every complex a little too weakly.", "charges_and_bond_orders": "Charges, Wiberg's bond orders (both in intrinsic atomic orbitals) and frontier levels are ωB97M-V's in SMD. Atoms are numbered by their lines in that point's own structure, and angles are in degrees.", "free_energies": "A free energy adds to each method's energy the zero-point and thermal terms of a rigid rotor and harmonic oscillator, with Grimme's free-rotor entropy for soft modes, at 1 mol/L. Each state is the lowest arrangement that was found for it, with no symmetry number or entropy of conformers, so values are for one bond. Changes of conformer and of hydrogen bonds, the moves of protons away from an intermediate's centre or within the reactants' and products' complexes, and a metal's uptake of water are all taken to be fast.", "barriers_and_rates": "The barrier is the largest rise in free energy along the path, from the separate reactants, their complex, or any intermediate that is reached before that rise's top. B3LYP-D4, with estimated thermal terms, judges which minima off the path are so reached. But where such a minimum seemed deep enough to raise the barrier, and its way in lay within about 30 kJ/mol of that top, ωB97M-V at 25 °C settles it for all methods. Every method's barrier is along the path that is lowest by ωB97M-V, which needn't be its own lowest. Rates are Eyring's, with no tunnelling or recrossing. The continuum is that of pure water at 25 °C at every temperature, which is a rough stand-in for a hot or concentrated bath, and its own entropy is counted in the energy. Bringing molecules together costs a gas's entropy here, so a barrier from the separate reactants probably grows too fast with temperature, by roughly 15 kJ/mol in 100 K, and these rates give no reliable activation energy."}, "known_errors": "These calculations missed their check against measurements, in every method. On 31 measured rates of molecules in water, ωB97M-V's barriers are 13 kJ/mol (17%) off on average, which is over a hundredfold in rate. It orders 49 of 53 clearly different pairs of molecules' rates rightly, but its differences are about as far off as the measured ones are large. Against 19 etch rates of Si, Ge and their compounds, each taken as one site's barrier, it's 27 kJ/mol (30%) off, and orders only 16 of 21 clear pairs rightly, so it doesn't predict selectivities. Its 22 activation energies are 30 kJ/mol (51%) too low on average. No molecule tested an oxidation, fluoride's attack on Si, or any bond of Si or Ge but Si–O, and nothing tested HfO₂, ZrO₂, a low-k film or any III–V compound but AlN. For Si–O bonds, ωB97M-V's barriers are 13 kJ/mol (19%) too high on average for four methylsiloxanes with H₃O⁺ and OH⁻, but 30 (30%) too low against six etch rates of silica. Water's own path also runs in such a bath, so a barrier above water's doesn't mean that this etchant slows the step. In our own tests, three new searches in place of the one, with an earlier and less thorough way of following them up, moved 102 barriers by 4 kJ/mol (6%) on average, 13 of them by over 10, and by at most 26. Converging and vibrating the structures again in a triple-zeta basis on every atom moved 21 smaller cases' barriers by 1.2 kJ/mol (1.4%) on average, and by at most 4. The forces leave out the grid's response. Adding it, on a finer grid, moved 34 structures' free energies by 0.3 kJ/mol on average (0.4% of a typical barrier), and by at most 3.", "separate_reactants": {"about": "The zero of every level is the cluster alone at 1 mol/L, and the etchant together with its waters at 1 mol/L, each in the continuum. The etchant's waters are arranged as in a further search, for forms with fewer hydrogen bonds, whose softer vibrations lower the free energy. ", "cluster": {"centre": "Si2", "centre's_charge": 1.97, "centre's_neighbours": [{"atoms": "Si2–O5", "group": "O(Si), which leaves", "length_ang": 1.618, "bond_order": 0.72, "charge": -1.03, "hydrogen_bonds_accepted": 0}, {"atoms": "Si2–O1", "group": "OH", "length_ang": 1.633, "bond_order": 0.75, "charge": -0.91, "hydrogen_bonds_accepted": 0, "angle_from_the_leaving_atom": 112}, {"atoms": "Si2–O3", "group": "OH", "length_ang": 1.638, "bond_order": 0.75, "charge": -0.92, "hydrogen_bonds_accepted": 0, "angle_from_the_leaving_atom": 105}, {"atoms": "Si2–O4", "group": "OH", "length_ang": 1.633, "bond_order": 0.75, "charge": -0.91, "hydrogen_bonds_accepted": 0, "angle_from_the_leaving_atom": 112}], "highest_filled_eV": -11.136, "lowest_empty_eV": 0.59}, "etchant_with_its_waters": {"molecules": "C₂H₄O₂ + 4 H₂O", "highest_filled_eV": -10.804, "imaginary_modes_counted_as_real_per_cm": ["11i"]}}, "mechanism": "associative: the centre takes a new group, and the bond breaks afterwards", "lowest_path_found": [{"point": "the reactants' complex", "molecules": "Si₂H₆O₄ + C₂H₄O₂ + 4 H₂O", "free_energy_at_25_C_kJ_per_mol": {"ωB97M-V": 16.5, "PBE0-D3(BJ)": 11.6, "r²SCAN-D4": 9.3, "LC-ωPBE-D3(BJ)": 20.8, "ωB97M-V in C-PCM": 11.5}, "energy_without_thermal_terms_by_ωB97M-V_kJ_per_mol": -60.1, "centre": "Si2", "centre's_charge": 1.94, "centre's_neighbours": [{"atoms": "Si2–O5", "group": "O(Si), which leaves", "length_ang": 1.624, "bond_order": 0.72, "charge": -1.02, "hydrogen_bonds_accepted": 0}, {"atoms": "Si2–O1", "group": "OH", "length_ang": 1.629, "bond_order": 0.77, "charge": -0.93, "hydrogen_bonds_accepted": 0, "angle_from_the_leaving_atom": 107}, {"atoms": "Si2–O3", "group": "OH", "length_ang": 1.644, "bond_order": 0.72, "charge": -0.9, "hydrogen_bonds_accepted": 1, "angle_from_the_leaving_atom": 111}, {"atoms": "Si2–O4", "group": "OH", "length_ang": 1.634, "bond_order": 0.76, "charge": -0.94, "hydrogen_bonds_accepted": 0, "angle_from_the_leaving_atom": 107}], "imaginary_modes_counted_as_real_per_cm": ["18i"]}, {"point": "saddle 1", "what": "Between the two ends of its descents, Si2–O14 forms.", "unstable_mode_per_cm": "145i", "that_mode_mostly_changes": ["Si2–O14"], "free_energy_at_25_C_kJ_per_mol": {"ωB97M-V": 64.7, "PBE0-D3(BJ)": 68.0, "r²SCAN-D4": 63.2, "LC-ωPBE-D3(BJ)": 71.3, "ωB97M-V in C-PCM": 64.7}, "energy_without_thermal_terms_by_ωB97M-V_kJ_per_mol": -14.5, "centre": "Si2", "centre's_charge": 1.91, "centre's_neighbours": [{"atoms": "Si2–O5", "group": "O(Si), which leaves", "length_ang": 1.656, "bond_order": 0.68, "charge": -1.03, "hydrogen_bonds_accepted": 0}, {"atoms": "Si2–O1", "group": "OH", "length_ang": 1.65, "bond_order": 0.72, "charge": -0.88, "hydrogen_bonds_accepted": 1, "angle_from_the_leaving_atom": 100}, {"atoms": "Si2–O3", "group": "OH", "length_ang": 1.672, "bond_order": 0.67, "charge": -0.85, "hydrogen_bonds_accepted": 2, "angle_from_the_leaving_atom": 100}, {"atoms": "Si2–O4", "group": "OH", "length_ang": 1.644, "bond_order": 0.75, "charge": -0.9, "hydrogen_bonds_accepted": 0, "angle_from_the_leaving_atom": 103}, {"atoms": "Si2–O14", "group": "OH₂", "length_ang": 2.363, "bond_order": 0.19, "charge": -0.77, "hydrogen_bonds_accepted": 0, "angle_from_the_leaving_atom": 179}]}, {"point": "intermediate 1", "what": "an adduct", "molecules": "Si₂H₈O₅ + C₂H₄O₂ + 3 H₂O", "free_energy_at_25_C_kJ_per_mol": {"ωB97M-V": 61.9, "PBE0-D3(BJ)": 61.2, "r²SCAN-D4": 55.6, "LC-ωPBE-D3(BJ)": 64.3, "ωB97M-V in C-PCM": 62.5}, "energy_without_thermal_terms_by_ωB97M-V_kJ_per_mol": -26.3, "centre": "Si2", "centre's_charge": 1.88, "centre's_neighbours": [{"atoms": "Si2–O5", "group": "O(Si), which leaves", "length_ang": 1.707, "bond_order": 0.61, "charge": -1.04, "hydrogen_bonds_accepted": 0}, {"atoms": "Si2–O1", "group": "OH", "length_ang": 1.675, "bond_order": 0.69, "charge": -0.88, "hydrogen_bonds_accepted": 1, "angle_from_the_leaving_atom": 93}, {"atoms": "Si2–O3", "group": "OH", "length_ang": 1.698, "bond_order": 0.64, "charge": -0.84, "hydrogen_bonds_accepted": 2, "angle_from_the_leaving_atom": 93}, {"atoms": "Si2–O4", "group": "OH", "length_ang": 1.664, "bond_order": 0.72, "charge": -0.91, "hydrogen_bonds_accepted": 0, "angle_from_the_leaving_atom": 97}, {"atoms": "Si2–O14", "group": "OH₂", "length_ang": 1.924, "bond_order": 0.39, "charge": -0.72, "hydrogen_bonds_accepted": 0, "angle_from_the_leaving_atom": 179}]}, {"point": "saddle 2", "what": "Between the two ends of its descents, H31 moves from O14 to O11.", "unstable_mode_per_cm": "693i", "that_mode_mostly_changes": ["O14–H31", "O11–H31"], "free_energy_at_25_C_kJ_per_mol": {"ωB97M-V": 84.5, "PBE0-D3(BJ)": 74.9, "r²SCAN-D4": 63.1, "LC-ωPBE-D3(BJ)": 82.0, "ωB97M-V in C-PCM": 90.3}, "energy_without_thermal_terms_by_ωB97M-V_kJ_per_mol": 3.0, "centre": "Si2", "centre's_charge": 1.87, "centre's_neighbours": [{"atoms": "Si2–O5", "group": "O(Si), which leaves", "length_ang": 1.749, "bond_order": 0.55, "charge": -1.02, "hydrogen_bonds_accepted": 1}, {"atoms": "Si2–O1", "group": "OH", "length_ang": 1.692, "bond_order": 0.65, "charge": -0.86, "hydrogen_bonds_accepted": 1, "angle_from_the_leaving_atom": 92}, {"atoms": "Si2–O3", "group": "OH", "length_ang": 1.673, "bond_order": 0.71, "charge": -0.9, "hydrogen_bonds_accepted": 0, "angle_from_the_leaving_atom": 91}, {"atoms": "Si2–O4", "group": "OH", "length_ang": 1.672, "bond_order": 0.7, "charge": -0.92, "hydrogen_bonds_accepted": 0, "angle_from_the_leaving_atom": 93}, {"atoms": "Si2–O14", "group": "OH₂", "length_ang": 1.872, "bond_order": 0.45, "charge": -0.79, "hydrogen_bonds_accepted": 0, "angle_from_the_leaving_atom": 178}], "other_changing_bonds": [{"atoms": "O11–H31", "length_ang": 1.212, "bond_order": 0.42}, {"atoms": "O14–H31", "length_ang": 1.208, "bond_order": 0.42}]}, {"point": "intermediate 2", "what": "an adduct", "molecules": "Si₂H₇O₅⁻ + C₂H₄O₂ + H₃O⁺ + 2 H₂O", "free_energy_at_25_C_kJ_per_mol": {"ωB97M-V": 83.7, "PBE0-D3(BJ)": 77.1, "r²SCAN-D4": 67.4, "LC-ωPBE-D3(BJ)": 83.4, "ωB97M-V in C-PCM": 87.8}, "energy_without_thermal_terms_by_ωB97M-V_kJ_per_mol": -2.7, "centre": "Si2", "centre's_charge": 1.86, "centre's_neighbours": [{"atoms": "Si2–O5", "group": "O(Si), which leaves", "length_ang": 1.774, "bond_order": 0.52, "charge": -1.02, "hydrogen_bonds_accepted": 1}, {"atoms": "Si2–O1", "group": "OH", "length_ang": 1.697, "bond_order": 0.63, "charge": -0.85, "hydrogen_bonds_accepted": 1, "angle_from_the_leaving_atom": 89}, {"atoms": "Si2–O3", "group": "OH", "length_ang": 1.684, "bond_order": 0.69, "charge": -0.91, "hydrogen_bonds_accepted": 0, "angle_from_the_leaving_atom": 90}, {"atoms": "Si2–O4", "group": "OH", "length_ang": 1.683, "bond_order": 0.69, "charge": -0.93, "hydrogen_bonds_accepted": 0, "angle_from_the_leaving_atom": 91}, {"atoms": "Si2–O14", "group": "OH", "length_ang": 1.799, "bond_order": 0.52, "charge": -0.87, "hydrogen_bonds_accepted": 1, "angle_from_the_leaving_atom": 178}]}, {"point": "saddle 3", "what": "Between the two ends of its descents, H21 moves from O7 to O5.", "unstable_mode_per_cm": "550i", "that_mode_mostly_changes": ["O7–H21", "O5–H21"], "free_energy_at_25_C_kJ_per_mol": {"ωB97M-V": 82.0, "PBE0-D3(BJ)": 75.7, "r²SCAN-D4": 67.2, "LC-ωPBE-D3(BJ)": 80.9, "ωB97M-V in C-PCM": 78.6}, "energy_without_thermal_terms_by_ωB97M-V_kJ_per_mol": 2.1, "note": "By ωB97M-V, with the thermal terms, it lies under a neighbouring minimum, and so is no barrier from that side.", "centre": "Si2", "centre's_charge": 1.87, "centre's_neighbours": [{"atoms": "Si2–O5", "group": "OH(Si), which leaves", "length_ang": 1.856, "bond_order": 0.43, "charge": -0.9, "hydrogen_bonds_accepted": 0}, {"atoms": "Si2–O1", "group": "OH", "length_ang": 1.668, "bond_order": 0.7, "charge": -0.89, "hydrogen_bonds_accepted": 1, "angle_from_the_leaving_atom": 88}, {"atoms": "Si2–O3", "group": "OH", "length_ang": 1.675, "bond_order": 0.69, "charge": -0.9, "hydrogen_bonds_accepted": 0, "angle_from_the_leaving_atom": 85}, {"atoms": "Si2–O4", "group": "OH", "length_ang": 1.687, "bond_order": 0.67, "charge": -0.88, "hydrogen_bonds_accepted": 1, "angle_from_the_leaving_atom": 87}, {"atoms": "Si2–O14", "group": "OH", "length_ang": 1.771, "bond_order": 0.56, "charge": -0.87, "hydrogen_bonds_accepted": 1, "angle_from_the_leaving_atom": 179}], "other_changing_bonds": [{"atoms": "O5–H21", "length_ang": 1.188, "bond_order": 0.43}, {"atoms": "O7–H21", "length_ang": 1.231, "bond_order": 0.4}]}, {"point": "intermediate 3", "what": "an adduct", "molecules": "Si₂H₈O₅ + C₂H₄O₂ + 3 H₂O", "free_energy_at_25_C_kJ_per_mol": {"ωB97M-V": 75.7, "PBE0-D3(BJ)": 76.8, "r²SCAN-D4": 70.1, "LC-ωPBE-D3(BJ)": 78.8, "ωB97M-V in C-PCM": 74.1}, "energy_without_thermal_terms_by_ωB97M-V_kJ_per_mol": -6.2, "centre": "Si2", "centre's_charge": 1.88, "centre's_neighbours": [{"atoms": "Si2–O5", "group": "OH(Si), which leaves", "length_ang": 2.007, "bond_order": 0.32, "charge": -0.85, "hydrogen_bonds_accepted": 0}, {"atoms": "Si2–O1", "group": "OH", "length_ang": 1.647, "bond_order": 0.74, "charge": -0.93, "hydrogen_bonds_accepted": 0, "angle_from_the_leaving_atom": 84}, {"atoms": "Si2–O3", "group": "OH", "length_ang": 1.662, "bond_order": 0.71, "charge": -0.9, "hydrogen_bonds_accepted": 0, "angle_from_the_leaving_atom": 82}, {"atoms": "Si2–O4", "group": "OH", "length_ang": 1.675, "bond_order": 0.68, "charge": -0.88, "hydrogen_bonds_accepted": 1, "angle_from_the_leaving_atom": 86}, {"atoms": "Si2–O14", "group": "OH", "length_ang": 1.732, "bond_order": 0.59, "charge": -0.87, "hydrogen_bonds_accepted": 1, "angle_from_the_leaving_atom": 180}]}, {"point": "saddle 4", "what": "Between the two ends of its descents, Si2–O5 breaks.", "unstable_mode_per_cm": "162i", "that_mode_mostly_changes": ["Si2–O5"], "free_energy_at_25_C_kJ_per_mol": {"ωB97M-V": 79.9, "PBE0-D3(BJ)": 81.9, "r²SCAN-D4": 75.8, "LC-ωPBE-D3(BJ)": 85.7, "ωB97M-V in C-PCM": 75.9}, "energy_without_thermal_terms_by_ωB97M-V_kJ_per_mol": 2.5, "centre": "Si2", "centre's_charge": 1.91, "centre's_neighbours": [{"atoms": "Si2–O5", "group": "OH(Si), which leaves", "length_ang": 2.278, "bond_order": 0.2, "charge": -0.87, "hydrogen_bonds_accepted": 0}, {"atoms": "Si2–O1", "group": "OH", "length_ang": 1.7, "bond_order": 0.64, "charge": -0.87, "hydrogen_bonds_accepted": 1, "angle_from_the_leaving_atom": 178}, {"atoms": "Si2–O3", "group": "OH", "length_ang": 1.65, "bond_order": 0.73, "charge": -0.89, "hydrogen_bonds_accepted": 0, "angle_from_the_leaving_atom": 77}, {"atoms": "Si2–O4", "group": "OH", "length_ang": 1.66, "bond_order": 0.71, "charge": -0.88, "hydrogen_bonds_accepted": 1, "angle_from_the_leaving_atom": 80}, {"atoms": "Si2–O14", "group": "OH", "length_ang": 1.64, "bond_order": 0.74, "charge": -0.9, "hydrogen_bonds_accepted": 1, "angle_from_the_leaving_atom": 81}]}, {"point": "the products' complex", "molecules": "SiH₄O₄ + C₂H₄O₂ + SiH₄O + 3 H₂O", "free_energy_at_25_C_kJ_per_mol": {"ωB97M-V": 32.7, "PBE0-D3(BJ)": 26.6, "r²SCAN-D4": 25.0, "LC-ωPBE-D3(BJ)": 36.5, "ωB97M-V in C-PCM": 33.5}, "energy_without_thermal_terms_by_ωB97M-V_kJ_per_mol": -45.0, "centre": "Si2", "centre's_charge": 1.94, "centre's_neighbours": [{"atoms": "Si2–O5", "group": "OH(Si), which leaves", "length_ang": 4.61, "bond_order": 0, "charge": -0.9, "hydrogen_bonds_accepted": 1}, {"atoms": "Si2–O1", "group": "OH", "length_ang": 1.631, "bond_order": 0.76, "charge": -0.91, "hydrogen_bonds_accepted": 0}, {"atoms": "Si2–O3", "group": "OH", "length_ang": 1.642, "bond_order": 0.73, "charge": -0.9, "hydrogen_bonds_accepted": 1}, {"atoms": "Si2–O4", "group": "OH", "length_ang": 1.64, "bond_order": 0.73, "charge": -0.91, "hydrogen_bonds_accepted": 1}, {"atoms": "Si2–O7", "group": "OH", "length_ang": 1.633, "bond_order": 0.76, "charge": -0.93, "hydrogen_bonds_accepted": 0}], "imaginary_modes_counted_as_real_per_cm": ["14i"]}], "barrier": {"at_25_C_kJ_per_mol": {"ωB97M-V": 84.5, "PBE0-D3(BJ)": 81.9, "r²SCAN-D4": 75.8, "LC-ωPBE-D3(BJ)": 85.7, "ωB97M-V in C-PCM": 90.3}, "range_over_the_methods_kJ_per_mol": 14.5, "that_range_as_percent_of_ωB97M-V's_barrier": 17, "by_ωB97M-V_it_runs": "from the separate reactants to saddle 2", "its_parts_by_ωB97M-V_kJ_per_mol": {"energy_in_a_vacuum": -6.2, "the_continuum": 9.2, "zero_point_energy": 11.6, "thermal_enthalpy": -11.3, "minus_T_times_entropy": 81.2}, "the_same_rise_by_the_structures'_B3LYP-D4_kJ_per_mol": 82.3}, "rates": [{"celsius": 25, "barrier_by_ωB97M-V_kJ_per_mol": 84.5, "log10_of_the_rate_per_second_with_1_mol_per_L_of_etchant": {"ωB97M-V": -2.0, "PBE0-D3(BJ)": -1.6, "r²SCAN-D4": -0.5, "LC-ωPBE-D3(BJ)": -2.2, "ωB97M-V in C-PCM": -3.0}, "log10_of_the_dilute_rate_constant_from_the_separate_reactants_by_ωB97M-V_L_per_mol_s": -2.0}, {"celsius": 80, "barrier_by_ωB97M-V_kJ_per_mol": 98.9, "log10_of_the_rate_per_second_with_1_mol_per_L_of_etchant": {"ωB97M-V": -1.8, "PBE0-D3(BJ)": -1.1, "r²SCAN-D4": -0.2, "LC-ωPBE-D3(BJ)": -1.6, "ωB97M-V in C-PCM": -2.6}}], "another_path": {"mechanism": "associative: the centre takes a new group, and the bond breaks afterwards", "points": ["the reactants' complex", {"point": "saddle 5", "what": "Between the two ends of its descents, Si2–O14 forms and H31 moves from O14 to O11.", "unstable_mode_per_cm": "713i", "that_mode_mostly_changes": ["O14–H31", "O11–H31"], "free_energy_at_25_C_kJ_per_mol": {"ωB97M-V": 86.8, "PBE0-D3(BJ)": 77.3, "r²SCAN-D4": 65.2, "LC-ωPBE-D3(BJ)": 85.0, "ωB97M-V in C-PCM": 90.2}, "energy_without_thermal_terms_by_ωB97M-V_kJ_per_mol": 6.7, "centre": "Si2", "centre's_charge": 1.86, "centre's_neighbours": [{"atoms": "Si2–O5", "group": "O(Si), which leaves", "length_ang": 1.713, "bond_order": 0.58, "charge": -1.04, "hydrogen_bonds_accepted": 0}, {"atoms": "Si2–O1", "group": "OH", "length_ang": 1.686, "bond_order": 0.65, "charge": -0.87, "hydrogen_bonds_accepted": 1, "angle_from_the_leaving_atom": 92}, {"atoms": "Si2–O3", "group": "OH", "length_ang": 1.69, "bond_order": 0.67, "charge": -0.88, "hydrogen_bonds_accepted": 1, "angle_from_the_leaving_atom": 90}, {"atoms": "Si2–O4", "group": "OH", "length_ang": 1.673, "bond_order": 0.72, "charge": -0.9, "hydrogen_bonds_accepted": 0, "angle_from_the_leaving_atom": 92}, {"atoms": "Si2–O14", "group": "OH₂", "length_ang": 1.9, "bond_order": 0.44, "charge": -0.79, "hydrogen_bonds_accepted": 0, "angle_from_the_leaving_atom": 179}], "other_changing_bonds": [{"atoms": "O11–H31", "length_ang": 1.213, "bond_order": 0.42}, {"atoms": "O14–H31", "length_ang": 1.207, "bond_order": 0.42}], "other_imaginary_modes_counted_as_real_per_cm": ["32i"]}, "intermediate 2", "saddle 3", "intermediate 3", "saddle 4", "the products' complex"], "barrier_at_25_C_kJ_per_mol": {"ωB97M-V": 86.8, "PBE0-D3(BJ)": 81.9, "r²SCAN-D4": 75.8, "LC-ωPBE-D3(BJ)": 85.7, "ωB97M-V in C-PCM": 90.2}}, "net_reaction": {"about": "That bond's reaction with the neutral reagent, between separate molecules in the continuum with no explicit water, each at 1 mol/L but for water, which is pure. Against eight measured equilibria, ωB97M-V's net reactions are 28 kJ/mol (109%) too favourable for the four in which HF replaces a borate's OH, and 6 (47%) off on average for the rest.", "smiles": "O + O[Si](O)(O)O[SiH3] >> O[SiH3] + O[Si](O)(O)O", "free_energy_at_25_C_kJ_per_mol": {"ωB97M-V": 4.7, "PBE0-D3(BJ)": 5.0, "r²SCAN-D4": 3.9, "LC-ωPBE-D3(BJ)": 6.6, "CCSD(T)": 7.1, "ωB97M-V in C-PCM": 5.4}, "energy_without_thermal_terms_by_ωB97M-V_kJ_per_mol": 17.2}, "other_saddles_or_held_points": {"about": "These are the structures' own B3LYP-D4 energies, with no thermal terms, above the reactants' complex. None is on the paths above.", "list": [{"between": ["the products' complex", "intermediate 2"], "is_a_saddle": true, "energy_kJ_per_mol": 86.1, "changing_bonds_ang": ["Si–O 1.98", "O–H 1.12", "O–H 1.31"]}, {"between": ["the products' complex", "intermediate 1"], "is_a_saddle": true, "energy_kJ_per_mol": 94.1, "changing_bonds_ang": ["Si–O 1.95", "O–H 1.12", "O–H 1.07", "O–H 1.31", "O–H 1.42"]}, {"between": ["the products' complex", "an adduct"], "is_a_saddle": true, "energy_kJ_per_mol": 95.4, "changing_bonds_ang": ["Si–O 2.01", "O–H 1.12", "O–H 1.31"]}, {"between": ["intermediate 1", "an adduct"], "is_a_saddle": true, "energy_kJ_per_mol": 95.8, "changing_bonds_ang": ["O–H 1.14", "O–H 1.28"]}]}, "starts_in_the_search": 8630, "series": ["Si–OSiH₃, with OH or F on the centre, in which what changes is the number of F groups on the centre", "Si–OSiH₃, with OH or OSiH₃ on the centre, in which what changes is the number of OSiH₃ groups on the centre", "Si(OH)₂–OSiH₃, with OH or O⁻ on the centre, in which what changes is the number of O⁻ groups on the centre", "Si(OH)₃ bound to another Si through O, in which what changes is the group that leaves", "Si–OSiH₃, with OH or CH₃ on the centre, in which what changes is the number of CH₃ groups on the centre", "Si–OSiH₃, with OH or H on the centre, in which what changes is the number of H groups on the centre", "Si–OSiH₃, with OH or NH₂ on the centre, in which what changes is the number of NH₂ groups on the centre", "Si(OH)₃ bound to SiH₃ through a bridge, in which what changes is the bridge", "Si(OH)₃–OSiH₃ with each etchant"], "structures_ang": {"the separate cluster": ["O -1.291 1.929 0.038", "Si -0.788 0.436 0.470", "O 0.247 0.451 1.739", "O -2.203 -0.311 0.795", "O 0.019 -0.307 -0.720", "Si 1.414 -0.958 -1.309", "H -0.630 2.605 -0.171", "H -0.037 0.858 2.571", "H -2.192 -1.245 1.052", "H 2.207 0.100 -1.977", "H 2.203 -1.549 -0.201", "H 1.050 -2.008 -2.287"], "the reactants' complex": ["O 2.337 -0.675 1.684", "Si 0.783 -0.841 1.224", "O 0.071 0.632 1.386", "O 0.605 -1.415 -0.295", "O 0.094 -1.927 2.216", "Si -1.087 -3.068 2.360", "O 1.350 2.826 0.411", "C -3.907 -0.668 -0.948", "C -2.710 0.218 -0.771", "O -2.029 0.434 -1.873", "O -2.380 0.680 0.325", "O 3.488 1.174 0.020", "O 0.098 1.896 -1.927", "O 2.121 0.015 -2.057", "H 2.876 -0.028 1.166", "H -0.822 0.736 0.966", "H 1.114 -0.964 -1.013", "H -0.722 -4.273 1.576", "H -1.204 -3.419 3.793", "H -2.375 -2.529 1.864", "H 2.601 -0.364 -2.809", "H 4.391 1.519 0.091", "H -4.386 -0.500 -1.922", "H -4.620 -0.515 -0.128", "H -3.556 -1.713 -0.916", "H 0.878 2.128 0.926", "H 2.880 1.938 0.171", "H 1.280 3.643 0.927", "H 0.417 2.376 -1.132", "H 2.799 0.406 -1.454", "H -1.204 1.028 -1.751", "H 0.819 1.250 -2.110"], "saddle 1": ["O -1.931 -1.132 -0.531", "Si -0.332 -1.193 -0.931", "O 0.531 0.227 -0.742", "O 0.500 -2.565 -0.577", "O -0.453 -1.237 -2.582", "Si -1.508 -1.400 -3.829", "O -3.301 1.251 -1.159", "C 4.204 0.776 2.493", "C 3.000 0.227 1.789", "O 2.510 -0.875 2.027", "O 2.504 1.045 0.874", "O -1.125 2.442 0.116", "O -1.139 1.199 2.549", "O -0.177 -1.107 1.425", "H -2.145 -1.252 0.406", "H 0.834 0.591 -1.590", "H 0.757 -3.086 -1.354", "H -2.344 -0.182 -3.966", "H -2.393 -2.572 -3.618", "H -0.721 -1.596 -5.069", "H 0.779 -1.118 1.657", "H -4.144 1.275 -0.681", "H 4.551 0.079 3.263", "H 5.004 0.956 1.758", "H 3.951 1.748 2.946", "H 1.736 0.646 0.373", "H -1.956 2.146 -0.324", "H -2.931 0.360 -0.978", "H -1.220 1.738 1.721", "H -0.466 1.789 -0.194", "H -2.045 1.102 2.880", "H -0.530 -0.282 1.847"], "intermediate 1": ["O -0.994 -1.668 1.199", "Si -0.127 -1.299 -0.187", "O -0.307 0.239 -0.883", "O 1.169 -2.222 -0.674", "O -1.284 -2.007 -1.224", "Si -2.447 -3.151 -1.139", "O -3.350 -0.197 1.576", "C 3.820 2.685 -1.688", "C 2.796 1.737 -1.142", "O 3.071 0.814 -0.373", "O 1.569 1.974 -1.566", "O -1.771 1.982 0.873", "O 0.282 1.423 2.560", "O 1.165 -0.458 0.964", "H -0.550 -1.534 2.049", "H -0.912 0.219 -1.642", "H 0.949 -2.837 -1.389", "H -3.650 -2.660 -0.420", "H -1.959 -4.376 -0.450", "H -2.843 -3.514 -2.523", "H 1.922 -0.033 0.467", "H -3.595 -0.251 2.513", "H 4.797 2.506 -1.226", "H 3.891 2.542 -2.779", "H 3.495 3.722 -1.514", "H 0.899 1.296 -1.239", "H -2.432 1.307 1.156", "H -2.581 -0.803 1.480", "H -0.521 1.715 2.051", "H -1.272 1.519 0.169", "H -0.055 1.078 3.401", "H 0.824 0.251 1.599"], "saddle 2": ["O -1.073 0.185 0.080", "Si -0.698 0.399 -1.555", "O -1.940 0.760 -2.616", "O 0.867 0.074 -2.047", "O -0.379 2.101 -1.308", "Si -1.269 3.439 -1.642", "O 0.696 -0.628 3.233", "C 1.289 -3.917 1.323", "C 0.381 -2.975 0.579", "O -0.323 -2.144 1.203", "O 0.397 -3.049 -0.705", "O 1.699 2.586 0.407", "O -0.040 1.489 1.964", "O -0.989 -1.427 -1.846", "H -0.949 -0.736 0.429", "H -2.374 0.015 -3.053", "H 1.431 0.859 -2.047", "H -1.348 3.717 -3.098", "H -0.587 4.586 -0.990", "H -2.648 3.345 -1.098", "H 0.371 -1.292 2.573", "H 0.331 0.714 2.524", "H 0.951 -4.052 2.359", "H 1.357 -4.885 0.808", "H 2.299 -3.473 1.339", "H 1.852 3.539 0.501", "H 1.036 2.493 -0.323", "H 1.654 -0.766 3.287", "H -0.530 1.013 1.169", "H 0.733 1.971 1.509", "H -0.297 -2.228 -1.265", "H -1.902 -1.714 -1.695"], "intermediate 2": ["O -0.720 0.494 -0.182", "Si 0.142 0.727 -1.625", "O -0.609 1.548 -2.888", "O 1.714 0.148 -1.789", "O 0.745 2.271 -0.993", "Si 0.202 3.801 -1.211", "O -0.388 -1.001 3.204", "C -1.037 -4.354 0.949", "C -1.017 -3.036 0.234", "O -1.338 -1.970 0.779", "O -0.625 -3.089 -1.013", "O 2.294 1.976 1.228", "O -0.055 1.306 2.075", "O -0.481 -0.860 -2.200", "H -1.043 -0.418 0.015", "H -1.176 0.990 -3.439", "H 2.380 0.820 -1.585", "H 0.540 4.343 -2.552", "H 0.873 4.655 -0.194", "H -1.266 3.916 -1.012", "H -0.745 -1.483 2.423", "H -0.100 0.434 2.602", "H -1.637 -5.076 0.375", "H -0.010 -4.748 1.001", "H -1.443 -4.240 1.961", "H 2.649 2.834 1.511", "H 1.858 2.144 0.352", "H 0.426 -1.470 3.445", "H -0.368 1.034 1.101", "H 0.917 1.572 1.940", "H -0.104 -1.122 -3.053", "H -0.578 -2.145 -1.461"], "saddle 3": ["O -0.872 -0.355 0.360", "Si -0.345 0.007 -1.180", "O -1.322 -0.222 -2.521", "O 1.089 0.877 -1.362", "O -1.212 1.642 -1.033", "Si -2.518 2.164 -1.937", "O -0.479 3.140 0.719", "C 1.370 -4.304 2.417", "C 0.817 -3.298 1.450", "O -0.237 -2.687 1.638", "O 1.552 -3.123 0.372", "O 1.976 3.218 -0.286", "O -0.578 1.231 2.550", "O 0.451 -1.568 -1.336", "H -0.632 -1.244 0.714", "H -1.295 -1.104 -2.918", "H 1.867 0.303 -1.418", "H -2.162 2.368 -3.358", "H -2.875 3.477 -1.344", "H -3.676 1.254 -1.809", "H -0.860 2.378 -0.169", "H -0.449 2.550 1.528", "H 2.412 -4.047 2.664", "H 0.761 -4.341 3.328", "H 1.382 -5.295 1.936", "H 1.708 2.393 -0.763", "H 2.100 3.887 -0.976", "H 0.470 3.320 0.461", "H 0.269 0.999 2.961", "H -0.681 0.601 1.791", "H 1.109 -2.468 -0.286", "H 0.861 -1.752 -2.194"], "intermediate 3": ["O -1.058 0.111 0.744", "Si -1.279 -0.015 -0.884", "O -2.812 -0.021 -1.528", "O -0.018 0.369 -1.917", "O -1.628 1.959 -0.791", "Si -3.055 2.773 -1.145", "O 0.261 3.174 0.416", "C 2.043 -3.398 2.348", "C 0.959 -2.679 1.604", "O 0.129 -1.947 2.142", "O 0.973 -2.888 0.299", "O 2.099 1.358 1.195", "O 2.425 -0.413 -0.876", "O -0.972 -1.717 -0.954", "H -0.699 -0.682 1.202", "H -3.187 -0.895 -1.705", "H 0.049 1.299 -2.178", "H -3.368 2.646 -2.583", "H -2.781 4.192 -0.815", "H -4.168 2.276 -0.310", "H -0.877 2.472 -0.304", "H 0.705 3.802 -0.175", "H 1.978 -4.478 2.144", "H 3.021 -3.053 1.978", "H 1.963 -3.210 3.425", "H 2.274 0.702 0.474", "H 2.962 1.746 1.402", "H 0.963 2.521 0.689", "H 2.275 -1.317 -0.553", "H 1.583 -0.177 -1.331", "H 0.199 -2.413 -0.170", "H -0.957 -2.098 -1.845"], "saddle 4": ["O 0.770 -1.825 -0.886", "Si -0.095 -0.367 -1.009", "O -1.168 -0.712 -2.213", "O 1.114 0.691 -1.427", "O -1.309 1.554 -1.174", "Si -2.069 2.019 -2.583", "O -0.463 3.505 0.371", "C 0.741 -4.218 3.283", "C 0.499 -3.244 2.169", "O -0.337 -2.341 2.227", "O 1.262 -3.437 1.111", "O 1.599 3.414 -1.471", "O 0.317 1.668 2.265", "O -0.636 -0.278 0.536", "H 1.191 -2.176 -1.685", "H -1.113 -1.606 -2.584", "H 2.003 0.305 -1.376", "H -1.184 1.840 -3.755", "H -2.397 3.460 -2.442", "H -3.320 1.251 -2.768", "H -1.026 2.296 -0.551", "H -0.140 2.972 1.136", "H 0.086 -4.001 4.134", "H 0.562 -5.241 2.917", "H 1.796 -4.161 3.593", "H 1.401 2.451 -1.536", "H 1.310 3.788 -2.317", "H 0.331 3.655 -0.193", "H -0.230 1.654 3.065", "H -0.046 0.951 1.694", "H 1.055 -2.782 0.368", "H -0.502 -1.084 1.102"], "the products' complex": ["O 2.708 0.693 2.998", "Si 1.730 0.835 1.700", "O 0.322 0.002 1.836", "O 2.640 0.227 0.479", "O -0.425 -1.743 -1.456", "Si -1.921 -1.867 -2.156", "O 1.316 2.399 1.485", "C -3.147 2.295 -0.641", "C -1.844 1.857 -0.048", "O -0.752 2.332 -0.379", "O -1.955 0.903 0.852", "O 0.355 -2.501 1.073", "O 1.006 0.529 -1.696", "O 3.111 -2.539 0.676", "H 2.371 0.945 3.870", "H 0.326 -0.985 1.604", "H 2.204 0.291 -0.407", "H -2.514 -3.121 -1.640", "H -1.812 -1.935 -3.636", "H -2.782 -0.713 -1.797", "H 3.094 -1.559 0.613", "H 0.586 2.535 0.840", "H -3.891 2.452 0.152", "H -3.518 1.483 -1.288", "H -3.012 3.205 -1.237", "H 0.104 -0.912 -1.591", "H 1.322 -2.667 0.973", "H 0.040 -2.337 0.154", "H 0.408 1.253 -1.416", "H 1.328 0.774 -2.577", "H -1.061 0.599 1.209", "H 3.662 -2.731 1.450"], "saddle 5": ["O -1.182 -0.016 -0.219", "Si -0.598 0.390 -1.748", "O 1.012 0.895 -1.820", "O -1.533 0.164 -3.117", "O -1.109 2.016 -1.580", "Si -2.473 2.858 -1.852", "O -0.114 -0.186 3.342", "C 1.845 -3.214 1.946", "C 0.964 -2.532 0.932", "O -0.105 -1.975 1.278", "O 1.367 -2.561 -0.289", "O 1.486 2.514 0.382", "O -0.617 1.646 1.611", "O -0.022 -1.414 -1.904", "H -0.865 -0.850 0.212", "H 1.662 0.180 -1.881", "H -1.575 -0.738 -3.465", "H -2.418 4.116 -1.063", "H -3.689 2.105 -1.441", "H -2.626 3.224 -3.286", "H -0.076 -0.942 2.705", "H 0.766 -0.149 3.751", "H 1.857 -4.296 1.736", "H 2.878 -2.849 1.846", "H 1.480 -3.045 2.966", "H 2.330 2.264 0.789", "H 1.419 1.966 -0.441", "H -0.370 0.999 2.368", "H 0.250 2.042 1.238", "H -0.944 1.020 0.849", "H 0.655 -1.976 -1.078", "H 0.345 -1.657 -2.768"]}, "run_times": ["search by a learned potential (OrbMol-v2) plus a model of solvation (32 atoms): 1,013 s on 32 vCPUs (AMD EPYC).", "convergence of saddles, with the descents to their ends, by B3LYP-D4 in C-PCM water, in PySCF, 10 runs (32 atoms): 516 to 1,200 s each on 16 vCPUs (AMD EPYC, Intel Xeon).", "relaxation of the lowest candidates by B3LYP-D4 in C-PCM water, in PySCF, 5 runs (32 atoms): 465 to 632 s each on 16 vCPUs (AMD EPYC, Intel Xeon).", "vibrations by B3LYP-D4 in C-PCM water, in PySCF, 10 runs (32 atoms): 685 to 1,196 s each on 32 vCPUs (AMD EPYC).", "def2-TZVPD single points in PySCF, in four functionals in SMD water, and in ωB97M-V also in C-PCM and a vacuum, 16 runs (32 atoms): 714 to 1,118 s each on 8 vCPUs (AMD EPYC, Intel Xeon).", "search by a learned potential (OrbMol-v2) plus a model of solvation, 2 runs (12 to 20 atoms): 74 to 767 s each on 16 vCPUs (AMD EPYC).", "relaxation of the lowest candidates by B3LYP-D4 in C-PCM water, in PySCF, 5 runs (3 to 20 atoms): 17 to 275 s each on 4 vCPUs (AMD EPYC, Intel Xeon).", "vibrations by B3LYP-D4 in C-PCM water, in PySCF, 4 runs (3 to 12 atoms): 7 to 177 s each on 4 vCPUs (AMD EPYC).", "vibrations by B3LYP-D4 in C-PCM water, in PySCF (20 atoms): 231 s on 16 vCPUs (AMD EPYC).", "search by a learned potential (OrbMol-v2) plus a model of solvation, 3 runs (3 to 9 atoms): 10 to 208 s each on 4 vCPUs (AMD EPYC).", "def2-TZVPD single points in PySCF, in four functionals in SMD water, and in ωB97M-V also in C-PCM and a vacuum, 5 runs (3 to 20 atoms): 18 to 510 s each on 4 vCPUs (AMD EPYC, Intel Xeon)."]}